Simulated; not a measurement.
{"formula": "Y5Ir2Ge", "space_group": "I4/mcm", "property": "relaxed structure and formation energy", "method": {"name": "r²SCAN", "program": "dft", "known_error": "On alloys and other crystals with few anions or none in our tests, it missed measured formation enthalpies by 0.05 eV per atom and volumes by 1.5% on average. Its competing phases and elements may have used any of our builds. Put on one zero, their energies agreed within 0.13 meV per atom in nine of ten, but about one magnetic run in fifty ended in another state."}, "notes": ["A learned potential took the relaxation's first steps, and DFT finished it. No distortion of lower symmetry was looked for, except any that an order of spins or orbitals brings, so the crystal may be unstable against one.", "The values with spin–orbit coupling rest on a further run, with no atom moved. All the others leave it out.", "The hull is built from a list of measured and predicted phases of these elements, in the same method. Most of those were relaxed by a learned potential and then loosely by DFT, which in a few left the potential's cell as it was.", "In our tests the cohesive energies of 22 transition metals missed by 0.4 eV per atom on average, and a compound carries its elements' errors in proportion.", "The states at the Fermi level are averaged over about 0.1 eV.", "A label such as Y1 counts that element's sites, in the structure's order.", "The formation energy is relative to hcp Y (ferromagnetic in r²SCAN, unlike the real metal; the moments lower that metal by about 40 meV per Y atom), fcc Ir and diamond Ge.", "Our list of phases has no other structure of this formula, so none was compared."], "structure": {"cell": {"a": 7.651, "c": 13.213}, "sites": [["Y", "4c", 0, 0, 0], ["Y", "16l", 0.1621, 0.6621, 0.1398], ["Ir", "8h", 0.3639, 0.8639, 0], ["Ge", "4a", 0, 0, 0.25]], "relaxed_in": "r²SCAN", "before_relaxation": {"source": "a guess, made by putting other elements into a known structure and scaling its cell", "space_group": "I4/mcm", "cell": {"a": 7.621, "c": 13.323}, "sites": [["Y", "4c", 0, 0, 0], ["Y", "16l", 0.1586, 0.6586, 0.1334], ["Ir", "8h", 0.361, 0.861, 0], ["Ge", "4a", 0, 0, 0.25]]}}, "values": {"formation_energy_eV_per_atom": -0.807, "energy_above_hull_meV_per_atom": 56, "cohesive_energy_eV_per_atom": 5.65, "band_gap_eV": 0.0, "states_at_fermi_level_per_eV_per_atom": 0.9, "unenhanced_sommerfeld_coefficient_mJ_per_K2_per_mol_of_atoms": 2.12, "density_g_per_cm3": 7.74, "volume_Å3_per_atom": 24.17, "magnetic_order": "none", "formation_energy_with_spin_orbit_eV_per_atom": -0.802, "band_gap_with_spin_orbit_eV": 0.0, "states_at_fermi_level_with_spin_orbit_per_eV_per_atom": 0.86, "dimensions_of_bonding": 3, "is_polar": false, "nearest_neighbours_Å": {"Y–Ir": 2.86, "Y–Ge": 3.22}, "neighbours": {"Y1": "4 Ir at 2.97 Å, 2 Ge at 3.30 Å and 8 Y at 3.41 Å", "Y2": "3 Ir (1 at 2.86 and 2 at 2.94 Å), 2 Ge at 3.22 Å and 5 Y at 3.41 to 3.69 Å", "Ir": "8 Y (2 at 2.86, 4 at 2.94 and 2 at 2.97 Å) and 1 Ir at 2.94 Å", "Ge": "10 Y (8 at 3.22 and 2 at 3.30 Å)"}, "lowest_mixture_of_other_formulas": [{"formula": "Y5Ir3", "space_group": "P4/ncc", "share_of_atoms": 0.667, "formation_energy_eV_per_atom": -0.832, "structure_is_from": "the Materials Project"}, {"formula": "Y5Ge3", "space_group": "P6_3/mcm", "share_of_atoms": 0.333, "formation_energy_eV_per_atom": -0.927, "structure_is_from": "the Materials Project"}], "energy_above_that_mixture_meV_per_atom": 56}, "notes_on_the_results": {"notes": ["No lower state came from starting with parallel or opposed spins."]}, "run_times": {"relaxation_and_ground_state": ["The learned potential PET-MAD, first guess at the structure, which DFT may not use (16 atoms): 12 s on 4 vCPUs (AMD EPYC).", "r²SCAN single point, 3 runs (16 atoms): from 9 s (5×5×5 k-mesh, light settings) to 20 s (3×3×3 k-mesh, spin-polarised) on 4 vCPUs (AMD EPYC), summing to 45 s.", "r²SCAN single point, 14 runs (16 atoms, 5×5×5 k-mesh, spin-polarised, light settings): 12 to 82 s each on 16 vCPUs, summing to 7.0 min.", "r²SCAN relaxation (16 atoms, 5×5×5 k-mesh, 5 steps): 21 s on 16 vCPUs (Intel Xeon).", "r²SCAN single point with band energies (16 atoms, 5×5×5 k-mesh, bands at 70 k-points): 10 s on 16 vCPUs (AMD EPYC).", "r²SCAN single point with density of states (16 atoms, 75 k-points, 600-point k-mesh for the density of states): 11 s on 16 vCPUs (Intel Xeon).", "r²SCAN+SOC single point with density of states (16 atoms, 75 k-points, 600-point k-mesh for the density of states): 38 s on 16 vCPUs (AMD EPYC).", "Together these used 2.3 vCPU-hours."]}}